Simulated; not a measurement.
{"material": "amorphous Hf₆₇Lu₁₈Ta₉La₆ oxide", "family": "amorphous high-κ oxides", "design": {"base": "Hf", "second": "La", "second_percent": 6, "third": "Ta", "third_percent": 9, "fourth": "Lu", "fourth_percent": 18, "nitrogen": 0}, "nominal_atomic_percent": {"Hf": 22.91, "La": 2.05, "Lu": 6.15, "O": 65.81, "Ta": 3.08}, "method": "One cell of this glass, which learned potentials quenched from the melt and DFT then relaxed. One cell's values scatter about the glass's. Springs kept the hot anions from pairing. So fast a quench leaves more disorder than a real glass has, and the composition may really crystallise or unmix. VASP then calculated the cells in r²SCAN+rVV10 at one k-point, without spin. A cell counts as relaxed if no force is over 0.15 eV/Å. A learned potential proposes how the ions follow a strain or a field, and directions in which it slides are pinned. That can leave one cell's modulus a fifth too high. The moduli are Voigt's averages, an upper bound. Neighbours are counted within 1.32 times the cation's usual distance to its three nearest anions, and their means are over the cations. The mean bond length averages each kind of bond's median. The formation energy is from the elements' crystals and molecules, whose runs had their own cutoff and k-meshes, with no correction. The electrons' responses are plain r²SCAN's. The spectrum is of independent electrons on a finer mesh, with the empty bands raised by HSE06's shift. Tauc's line is fitted where α is 30,000 to 200,000 per cm, and no gap is given where it ends well below the cells' lowest transitions. The index is at 633 nm, from ε∞ in a finite field, with that spectrum's dispersion.", "check_against_measurements": {"summary": "Against measurements on dense films and bulk glasses of oxides and oxynitrides, this method's mean error, and its root-mean-square error in a change, were: density 1% low and 5% (45 cases); Young's modulus 18% low and 21% (29 cases); index 1% high and 3% (34 cases); dielectric constant κ 3% low and 37% (76 cases); Tauc gap 13% low and 23% (31 cases, and 1 with no value). Over amorphous materials of all sorts, they were 1% high and 2% for 50 bond lengths, and 1% high and 13% for 53 coordination numbers. No formation energy or thermal conductivity was compared.", "properties": {"density": {"bar": "met", "least_change_taken_as_resolved": "12%"}, "Young's modulus": {"bar": "missed, with an error in a change of 21% (23% among films), against a bar of 11% and 64% for predicting no change", "least_change_taken_as_resolved": "26%"}, "refractive index": {"bar": "missed, with an error in a change of 4.1% among films, against a bar of 3.5% and 19% for predicting no change", "least_change_taken_as_resolved": "7%"}, "dielectric constant κ": {"bar": "missed, with an error in a change of 37% (45% among films), against a bar of 15% and 90% for predicting no change", "least_change_taken_as_resolved": "57%"}, "Tauc gap": {"bar": "missed, with an error in a change of 23%, against a bar of 9% and 39% for predicting no change", "least_change_taken_as_resolved": "26%"}, "mean bond length": {"bar": "missed, with an error in a change of 2.7% among films, against a bar of 2% and 22% for predicting no change", "least_change_taken_as_resolved": "4%"}, "mean coordination number": {"bar": "missed, with an error in a change of 13% (15% among films), against a bar of 10% and 69% for predicting no change", "least_change_taken_as_resolved": "17%"}}}, "atoms_in_the_cell": {"Hf": 23, "La": 1, "Lu": 6, "O": 64, "Ta": 3}, "density_g_per_cm3": 9.236, "youngs_modulus_gpa": 142.865, "mean_coordination": 6.242, "mean_bond_length_angstrom": 2.13, "formation_energy_ev_per_atom": -3.679, "bulk_modulus_gpa": 136.611, "shear_modulus_gpa": 53.883, "failures": [], "structure_from_the_learned_potential": {"cubic_cell_side_angstrom": 10.762, "positions_angstrom": {"Hf": [[1.087, 8.337, 10.566], [9.594, 7.168, 5.272], [8.519, 5.656, 8.799], [6.455, 0.983, 1.632], [7.745, 0.936, 9.337], [0.253, 1.417, 0.373], [3.817, 4.159, 3.018], [9.279, 9.685, 1.538], [4.882, 7.1, 2.995], [9.131, 6.761, 2.089], [4.33, 4.876, 6.265], [6.73, 4.076, 0.888], [4.817, 1.646, 5.538], [8.008, 2.557, 6.485], [7.083, 10.004, 4.672], [10.45, 3.07, 8.641], [1.016, 4.499, 5.481], [7.519, 8.45, 7.595], [1.431, 7.457, 3.234], [4.142, 6.261, 10.038], [9.431, 2.346, 3.262], [3.294, 2.637, 0.296], [0.643, 4.635, 0.696]], "La": [[3.246, 10.469, 2.376]], "Lu": [[4.18, 9.128, 5.479], [6.417, 8.691, 0.1], [5.44, 3.395, 8.747], [6.882, 4.682, 4.348], [2.482, 1.643, 7.663], [10.526, 10.406, 8.238]], "O": [[1.042, 0.125, 6.64], [10.449, 3.198, 1.607], [0.971, 3.196, 7.075], [3.869, 1.959, 9.328], [8.955, 4.023, 7.627], [5.296, 10.166, 1.348], [1.794, 8.663, 1.61], [4.024, 0.107, 7.084], [0.451, 6.279, 1.761], [5.918, 9.105, 6.686], [3.105, 6.096, 2.826], [9.288, 1.485, 7.68], [2.855, 4.292, 4.776], [8.524, 8.947, 5.72], [10.752, 6.095, 6.751], [4.982, 7.91, 9.203], [7.649, 7.432, 9.362], [2.468, 5.789, 6.644], [6.71, 1.917, 7.98], [8.305, 5.204, 1.224], [10.671, 10.207, 10.629], [9.959, 7.982, 0.497], [4.591, 2.227, 1.863], [5.865, 10.313, 9.319], [6.435, 4.079, 6.427], [8.303, 6.697, 6.944], [2.143, 1.14, 0.956], [7.778, 8.195, 1.737], [9.307, 2.069, 10.126], [8.456, 9.949, 8.487], [0.546, 8.311, 8.459], [5.666, 5.043, 2.462], [7.504, 2.753, 2.345], [0.819, 1.259, 9.038], [5.113, 3.205, 4.35], [10.116, 8.269, 3.254], [5.026, 7.19, 0.943], [10.075, 0.728, 2.054], [7.721, 10.734, 2.956], [3.166, 8.344, 7.256], [0.3, 5.931, 4.251], [1.349, 10.452, 3.764], [2.373, 3.935, 1.636], [5.927, 8.48, 4.05], [6.856, 1.085, 5.54], [3.307, 8.34, 3.724], [7.072, 4.634, 9.665], [4.564, 5.377, 8.234], [4.656, 4.344, 10.744], [5.12, 6.025, 4.809], [4.889, 0.042, 4.297], [10.189, 4.96, 9.743], [2.75, 1.561, 5.231], [0.51, 2.881, 4.247], [6.541, 2.161, 10.694], [9.7, 0.994, 4.778], [4.094, 2.983, 6.98], [2.196, 6.606, 10.159], [8.586, 3.47, 4.755], [7.808, 10.586, 0.398], [0.956, 8.122, 5.426], [8.326, 6.31, 3.984], [2.802, 9.634, 9.718], [1.393, 3.285, 10.125]], "Ta": [[0.892, 0.961, 4.955], [1.476, 7.384, 7.044], [4.263, 9.597, 8.585]]}}, "structure_relaxed_by_dft": {"cubic_cell_side_angstrom": 10.724, "positions_angstrom": {"Hf": [[0.766, 7.989, 10.719], [9.588, 7.243, 5.238], [8.425, 5.523, 8.608], [6.394, 0.931, 1.582], [7.821, 0.904, 9.285], [0.227, 1.397, 0.44], [3.818, 4.148, 3.091], [9.163, 9.663, 1.615], [4.856, 7.054, 2.963], [8.976, 6.735, 2.109], [4.248, 4.818, 6.322], [6.696, 4.015, 0.957], [4.774, 1.591, 5.391], [8.287, 2.244, 6.322], [7.048, 9.939, 4.604], [10.504, 3.062, 8.6], [0.962, 4.496, 5.47], [7.567, 8.467, 7.604], [1.425, 7.477, 3.197], [4.021, 6.166, 10.095], [9.375, 2.463, 3.188], [3.316, 2.692, 0.328], [0.72, 4.682, 0.622]], "La": [[3.171, 10.545, 2.471]], "Lu": [[4.221, 8.977, 5.387], [6.335, 8.622, 0.084], [5.563, 3.388, 8.682], [6.83, 4.892, 4.667], [2.615, 1.499, 7.841], [10.721, 10.312, 8.318]], "O": [[1.17, 0.184, 6.589], [10.468, 3.228, 1.583], [1.039, 3.089, 6.997], [4.002, 2.03, 9.368], [8.974, 3.89, 7.481], [5.156, 10.138, 1.247], [1.77, 8.659, 1.53], [4.111, 0.125, 6.794], [0.382, 6.443, 1.572], [5.861, 8.932, 6.746], [3.046, 6.087, 2.848], [9.456, 1.357, 7.687], [2.798, 4.23, 4.799], [8.516, 8.995, 5.706], [10.682, 6.084, 6.685], [4.623, 7.957, 9.358], [7.466, 7.308, 9.243], [2.384, 5.719, 6.665], [6.911, 1.939, 7.869], [8.296, 5.077, 1.365], [10.665, 10.1, 0.003], [9.571, 7.943, 0.443], [4.601, 2.268, 1.936], [6.055, 10.173, 9.104], [6.289, 4.477, 6.713], [8.296, 6.723, 6.854], [2.125, 1.23, 1.007], [7.595, 8.138, 1.819], [9.309, 2.092, 10.095], [8.638, 9.854, 8.523], [0.662, 8.179, 8.581], [5.679, 5.059, 2.593], [7.487, 2.62, 2.294], [0.855, 1.301, 9.133], [5.175, 3.352, 4.511], [10.03, 8.282, 3.2], [5.026, 7.078, 0.955], [9.937, 0.779, 2.104], [7.683, 10.619, 2.905], [3.167, 8.28, 7.15], [0.312, 5.937, 4.145], [1.091, 10.381, 3.727], [2.385, 3.995, 1.643], [5.944, 8.351, 4.071], [6.818, 1.054, 5.488], [3.263, 8.377, 3.623], [7.119, 4.559, 9.712], [4.34, 5.28, 8.343], [4.708, 4.334, 0.101], [4.885, 6.109, 4.88], [5.013, 10.679, 4.165], [10.119, 4.974, 9.633], [2.823, 1.455, 4.638], [0.489, 2.912, 4.217], [6.532, 2.103, 10.621], [9.59, 1.167, 4.904], [4.091, 2.848, 6.901], [2.05, 6.338, 10.295], [8.476, 3.517, 4.72], [7.743, 10.514, 0.385], [0.942, 8.113, 5.416], [8.294, 6.362, 4.024], [2.869, 10.251, 9.095], [1.483, 3.384, 10.021]], "Ta": [[0.916, 1.005, 4.912], [1.482, 7.334, 7.04], [4.386, 9.571, 8.354]]}}, "run_times": ["melt and quench on the learned potential PET-MAD-S 1.6 (with VASP's single points, to correct its pressure), 6 runs (97 to 103 atoms): 4,805 to 10,837 s each on 4 vCPUs (AMD EPYC, Intel Xeon).", "r²SCAN+rVV10 relaxation in VASP, 6 runs (97 to 103 atoms): 922 to 7,619 s each on 16 vCPUs (AMD EPYC, Intel Xeon).", "r²SCAN response to a field in VASP, 4 runs (97 to 102 atoms): 1,913 to 4,032 s each on 16 vCPUs (AMD EPYC, Intel Xeon).", "r²SCAN+rVV10 force constants in VASP, 4 runs (97 to 102 atoms): 1,581 to 2,557 s each on 16 vCPUs (AMD EPYC, Intel Xeon).", "r²SCAN+rVV10 elastic constants in VASP, 6 runs (97 to 103 atoms): 1,265 to 2,853 s each on 16 vCPUs (AMD EPYC, Intel Xeon).", "HSE06 levels in VASP, 4 runs (97 to 102 atoms): 390 to 707 s each on 16 vCPUs (AMD EPYC).", "r²SCAN optical spectrum in VASP, 4 runs (97 to 102 atoms): 797 to 1,792 s each on 16 vCPUs (AMD EPYC, Intel Xeon)."]}